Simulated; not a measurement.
{"formula": "K3Er3SnS8", "space_group": "R-3m", "property": "Bader charges", "method": {"name": "r²SCAN+rVV10, with Bader's analysis of the density", "program": "our DFT code", "known_error": "In our tests on ten compounds of lanthanides with 4f in the core, our DFT code's charge on the lanthanide was 0.03 to 0.08 e higher than VASP's, and no other element's differed by more."}, "notes": ["Sites are numbered by element in the order of the structure's list, and are given only where an element's atoms differ by 0.05 e or more.", "A Bader charge is not an oxidation state: in a salt it's usually smaller, and in an alloy it also counts how the atoms share the space.", "Our own script averages the atoms' charges, and gives any maximum of the density on a bond between two like atoms of a non-metal or metalloid to those atoms.", "The values leave out spin–orbit coupling.", "The remaining notes are on the crystal's structure and ground state.", "Er is calculated as trivalent, with its 4f electrons held in the core, so their moment and levels are left out. Its PAW file is pslibrary's, regenerated with an added f projector that was set by agreement with VASP.", "The ground state's values with spin–orbit coupling are our DFT code's without it, plus the changes that VASP finds in r²SCAN, since our DFT code can't add it with our PAW files that hold 4f electrons in the core."], "caution": "The crystal's structure or ground state is in some doubt; see the notes after the results.", "values": {"mean_charges_e": {"K": 0.82, "Er": 1.98, "Sn": 1.7, "S": -1.26}, "charges_of_unlike_sites_e": {"S1": -1.38, "S2": -1.22}, "mean_basin_volumes_Å3": {"K": 21.2, "Er": 14.8, "Sn": 15.0, "S": 32.4}}, "structure": {"cell": {"a": 7.816, "c": 22.202}, "sites": [["K", "9d", 0.5, 0, 0.5], ["Er", "9e", 0.5, 0, 0], ["Sn", "3a", 0, 0, 0], ["S", "6c", 0, 0, 0.2666], ["S", "18h", 0.1598, 0.8402, 0.0654]], "relaxed_in": "r²SCAN+rVV10", "starting_structure": "a calculated one from the Alexandria database"}, "ground_state": {"method": "r²SCAN+rVV10", "program": "our DFT code", "energy_above_hull_meV_per_atom": 22, "magnetic_order_without_4f_moments": "none"}, "notes_on_the_results": {"notes": ["The basins leave out 3% of the cell, where the density is under 0.001 electrons per bohr³.", "The remaining notes are on the crystal's structure and ground state.", "At its size, the gap in r²SCAN+rVV10 is typically 20 to 40% too narrow, by our tests, and can be under half the real one."]}, "run_times": {"this_property": ["Our DFT code, r²SCAN+rVV10 single point with Bader charges (15 atoms, 100 k-points): 82 s on 4 vCPUs (Intel Xeon)."]}}